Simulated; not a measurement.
{"formula": "Ca3GaN3", "space_group": "Cmce", "property": "band gap", "method": {"name": "HSE06, without phonons or spin–orbit coupling, but for the values that name the coupling", "program": "dft", "known_error": "In our tests on 150 semiconductors to which it gave 1 to 4 eV, HSE06 missed the measured gap by 0.3 eV on average, and was up to about 1 eV too narrow in ionic ones."}, "notes": ["Coordinates of k are in the reciprocal axes of the conventional cell."], "caution": "The crystal's structure or ground state is in some doubt; see the notes after the results.", "values": {"band_gap_eV": 3.34, "gap_type": "indirect, but nearly direct", "valence_top_at": "zone-boundary point k = (1, 0, 0)", "conduction_bottom_at": "Γ", "least_direct_gap_eV": 3.36, "least_direct_gap_at": "Γ", "band_gap_with_spin_orbit_eV": 3.34}, "structure": {"cell": {"a": 15.017, "b": 5.59, "c": 9.718}, "sites": [["Ca", "8f", 0, 0.1363, 0.1575], ["Ca", "16g", 0.1807, 0.1477, 0.8648], ["Ga", "8d", 0.4104, 0, 0], ["N", "8f", 0, 0.2113, 0.4034], ["N", "16g", 0.1588, 0.2176, 0.6183]], "relaxed_in": "r²SCAN", "starting_structure": "a calculated one from the Alexandria database"}, "ground_state": {"method": "r²SCAN", "program": "dft", "energy_above_hull_meV_per_atom": 61, "band_gap_eV": 2.49, "magnetic_order": "none"}, "notes_on_the_results": {"notes": ["Spin–orbit coupling doesn't change the gap in r²SCAN on this structure, and so is taken not to change HSE06's.", "The remaining notes are on the crystal's structure and ground state.", "The crystal lies 61 meV per atom above another structure of this formula, one from the Materials Project in space group P6_3/m."]}, "run_times": {"this_property": ["HSE06 single point (28 atoms, 32 k-points): 37 s on 16 vCPUs (Intel Xeon).", "r²SCAN+SOC single point with band energies (28 atoms, 24 k-points, with a search for the band edges over many further k-points): 43 s on 16 vCPUs (Intel Xeon).", "Together these used 21 vCPU-minutes.", "Of these, the runs added for a study of the band edges with spin–orbit coupling (methods run: r²SCAN+SOC) used 11 vCPU-minutes.", "A calculation may also rest on runs that weren't added for it."]}}